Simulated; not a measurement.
{"material": "amorphous Zn₀.₆Si₀.₄O₁.₄ on GaN", "family": "amorphous insulators on GaN and silicon carbide", "design": {"channel": "GaN", "host": "Zn", "guest": "Si", "share": 0.4, "nitrogen": 0}, "what": "one cell of amorphous Zn₀.₆Si₀.₄O₁.₄", "formula": "Zn32O74Si21", "method": "Quenched from the melt with the learned potential PET-MAD, which also gave the vibrations, and relaxed with its cell in r²SCAN (our DFT code). The gap with vibrations is from one snapshot, so its difference from the gap at rest is noisy. A gap is at Γ. It passes over one filled level for every 20 anions, and up to as many empty ones that are spread over fewer than ten atoms. The optical permittivity is from r²SCAN in VASP.", "check_against_measurements": {"summary": "Barriers for holes were compared with 18 photoemission values from three groups, mostly of simple oxides on GaN. A change of insulator within one group's values was 0.63 eV off, against 1.03 eV for predicting no change, but among the metal oxides alone it was hardly better than predicting no change. Barriers for electrons failed the same check (1.6 eV off, no better than no change), and oxynitrides, the interface's own dipole and the other properties are unchecked.", "properties": {"barrier for holes": {"bar": "missed, with an error in a change of 0.63 eV, where 0.5 was allowed and predicting no change gives 1.03", "least_change_taken_as_resolved": "0.65 eV"}}, "failed": {"barrier for electrons": "an error in a change of 1.63 eV, against a bar of 0.50 and 1.60 for predicting no change"}}, "known_limit": "Against 12 measured cases on GaN and SiC, ten of this method's conduction edges were within about 0.8 eV, as often high as low. MgO's was about 3 eV too low, and that of an oxide of Al and Ti 1.5 eV too high. So a change in the barrier for electrons between insulators was no better than predicting none.", "caveats": ["By our own rule, a cell is partly crystallised if its cations' strongest Bragg peak is over half a perfect crystal's. Glassy ones have 0.15 to 0.4 of it, and some lie between.", "The hybrid's gaps of these glasses can miss those of real films by about 2 eV either way. Silica's is 9.9 eV against a measured 8.9 (Afanas'ev and Stesmans, 2000), and MgO's barriers on GaN are 2.3 eV for holes and 0.1 for electrons, against a measured 1.2 and 2.8 (Supardan and colleagues, 2019)."], "quench_ps": 15.0, "partly_crystallised": false, "density_g_cm3": 3.426, "optical_permittivity_zz": 2.626, "gap_ev": {"r2scan": 2.943, "hse06": 4.206, "dielectric_dependent_pbe0": 6.278, "dielectric_dependent_pbe0_with_vibrations": 6.006}, "cations": {"Si": {"anions_around": 4.0, "median_bond_angstrom": 1.627}, "Zn": {"anions_around": 3.812, "median_bond_angstrom": 1.97}}, "largest_force_left_ev_angstrom": 0.051, "structure_from_learned_potential": {"lattice_angstrom": [[12.323, 0.0, 0.0], [0.0, 12.323, 0.0], [0.0, 0.0, 12.323]], "sites_fractional": [["O", 0.5302, 0.9729, 0.0836], ["O", 0.8509, 0.7159, 0.1295], ["Si", 0.5631, 0.9738, 0.5505], ["O", 0.818, 0.768, 0.6466], ["O", 0.2126, 0.2042, 0.0918], ["Zn", 0.4313, 0.8356, 0.3108], ["O", 0.0027, 0.2072, 0.3616], ["O", 0.6896, 0.6395, 0.5167], ["O", 0.6764, 0.336, 0.1214], ["Si", 0.5043, 0.046, 0.1934], ["O", 0.6, 0.7341, 0.0677], ["Zn", 0.2781, 0.5129, 0.8284], ["O", 0.4228, 0.5222, 0.7543], ["Si", 0.8745, 0.1849, 0.3876], ["O", 0.4148, 0.8069, 0.9857], ["Si", 0.0864, 0.9769, 0.5845], ["O", 0.8123, 0.9974, 0.854], ["Zn", 0.5043, 0.8526, 0.75], ["Si", 0.9462, 0.8033, 0.155], ["O", 0.6431, 0.754, 0.3167], ["Si", 0.5227, 0.6023, 0.7648], ["Si", 0.4918, 0.6989, 0.0086], ["Si", 0.8586, 0.7269, 0.7633], ["Si", 0.1018, 0.1196, 0.3875], ["O", 0.7577, 0.7458, 0.8499], ["O", 0.6007, 0.1386, 0.1954], ["Zn", 0.1001, 0.7372, 0.5404], ["Zn", 0.9308, 0.1519, 0.6512], ["O", 0.7396, 0.5219, 0.0057], ["Zn", 0.2918, 0.8066, 0.8659], ["Si", 0.0482, 0.5519, 0.4461], ["O", 0.1516, 0.6291, 0.4101], ["O", 0.4991, 0.9663, 0.2957], ["O", 0.2446, 0.4539, 0.6788], ["O", 0.3462, 0.0876, 0.679], ["O", 0.5485, 0.3429, 0.3609], ["O", 0.9911, 0.5852, 0.9404], ["O", 0.6392, 0.5403, 0.7515], ["Zn", 0.7021, 0.202, 0.5844], ["Si", 0.7196, 0.4591, 0.1209], ["O", 0.5294, 0.6486, 0.8903], ["Zn", 0.675, 0.1799, 0.0579], ["Zn", 0.7093, 0.8906, 0.8795], ["O", 0.2078, 0.5999, 0.1832], ["Zn", 0.6452, 0.2726, 0.2686], ["Zn", 0.3852, 0.4522, 0.617], ["O", 0.421, 0.6089, 0.0734], ["O", 0.847, 0.1773, 0.5149], ["O", 0.6331, 0.9188, 0.4529], ["O", 0.0069, 0.497, 0.3332], ["O", 0.3535, 0.8729, 0.7383], ["O", 0.2477, 0.4422, 0.9616], ["O", 0.217, 0.1725, 0.3665], ["Si", 0.1002, 0.9156, 0.0075], ["Zn", 0.1756, 0.319, 0.0014], ["O", 0.151, 0.6485, 0.6505], ["O", 0.8481, 0.0685, 0.3295], ["O", 0.081, 0.0048, 0.3222], ["O", 0.9993, 0.2492, 0.7465], ["Zn", 0.8327, 0.7136, 0.4933], ["O", 0.6553, 0.139, 0.9121], ["Zn", 0.9493, 0.1344, 0.0265], ["O", 0.211, 0.9381, 0.6027], ["Zn", 0.088, 0.7112, 0.8845], ["Zn", 0.2789, 0.6638, 0.3078], ["Zn", 0.4979, 0.5841, 0.2055], ["O", 0.0291, 0.8085, 0.0523], ["Zn", 0.2593, 0.5756, 0.0419], ["Zn", 0.9661, 0.9484, 0.822], ["O", 0.3687, 0.0053, 0.938], ["Si", 0.1344, 0.5192, 0.653], ["O", 0.7133, 0.941, 0.2419], ["O", 0.8231, 0.8384, 0.3959], ["O", 0.4412, 0.6631, 0.327], ["O", 0.2802, 0.8195, 0.3148], ["O", 0.9637, 0.6393, 0.4942], ["O", 0.3871, 0.102, 0.1729], ["O", 0.6571, 0.3548, 0.5534], ["Zn", 0.6711, 0.5065, 0.6022], ["O", 0.909, 0.9273, 0.1786], ["Si", 0.4691, 0.9346, 0.9754], ["Zn", 0.4356, 0.1752, 0.6029], ["Si", 0.5424, 0.3736, 0.4851], ["Zn", 0.0769, 0.6259, 0.2517], ["O", 0.8468, 0.4684, 0.1644], ["O", 0.0161, 0.0076, 0.9655], ["O", 0.0095, 0.0089, 0.6859], ["Si", 0.763, 0.1226, 0.8425], ["Zn", 0.1891, 0.9169, 0.2486], ["O", 0.0307, 0.2665, 0.9683], ["Si", 0.8169, 0.0169, 0.2116], ["O", 0.8063, 0.282, 0.328], ["O", 0.2377, 0.6578, 0.8964], ["Si", 0.9565, 0.5168, 0.8319], ["O", 0.0805, 0.4686, 0.5421], ["O", 0.4322, 0.9409, 0.5507], ["O", 0.9674, 0.7864, 0.8049], ["Si", 0.7003, 0.8674, 0.3522], ["Zn", 0.2885, 0.081, 0.0405], ["O", 0.0369, 0.8742, 0.5155], ["Si", 0.3338, 0.9639, 0.644], ["O", 0.5744, 0.1057, 0.5549], ["O", 0.4423, 0.3169, 0.554], ["Zn", 0.5639, 0.6364, 0.4221], ["O", 0.8182, 0.1063, 0.1161], ["O", 0.1837, 0.9574, 0.0987], ["Zn", 0.2725, 0.1896, 0.2308], ["O", 0.0149, 0.7699, 0.2626], ["Zn", 0.9719, 0.8939, 0.3718], ["O", 0.0616, 0.4923, 0.7603], ["Zn", 0.6993, 0.6998, 0.1792], ["O", 0.8713, 0.5933, 0.7645], ["Zn", 0.6623, 0.762, 0.6221], ["O", 0.6157, 0.9117, 0.6553], ["O", 0.5602, 0.9099, 0.8833], ["Zn", 0.8986, 0.3989, 0.2914], ["Si", 0.9535, 0.282, 0.8611], ["O", 0.5113, 0.5027, 0.5112], ["O", 0.0822, 0.0895, 0.5154], ["O", 0.856, 0.1989, 0.904], ["Zn", 0.699, 0.6039, 0.8876], ["O", 0.7699, 0.1556, 0.7164], ["O", 0.1523, 0.8659, 0.8986], ["O", 0.8995, 0.4041, 0.8633], ["O", 0.6462, 0.5393, 0.1995], ["O", 0.525, 0.7073, 0.6862], ["Zn", 0.8892, 0.5772, 0.055]]}, "structure_after_r2scan": {"lattice_angstrom": [[12.478, -0.062, 0.287], [-0.062, 12.024, -0.074], [0.287, -0.074, 12.497]], "sites_fractional": [["O", 0.5273, 0.9674, 0.0854], ["O", 0.8494, 0.7193, 0.1297], ["Si", 0.5584, 0.9761, 0.55], ["O", 0.8154, 0.7673, 0.6542], ["O", 0.2261, 0.2103, 0.0762], ["Zn", 0.4291, 0.8321, 0.3064], ["O", 0.9999, 0.2128, 0.3659], ["O", 0.6907, 0.6454, 0.5187], ["O", 0.6889, 0.331, 0.1232], ["Si", 0.4959, 0.0443, 0.1937], ["O", 0.5836, 0.7193, 0.0932], ["Zn", 0.2822, 0.519, 0.825], ["O", 0.4311, 0.5143, 0.76], ["Si", 0.8722, 0.1904, 0.3911], ["O", 0.4191, 0.7908, 0.9936], ["Si", 0.0893, 0.9837, 0.5798], ["O", 0.8097, 0.9933, 0.8442], ["Zn", 0.4976, 0.8597, 0.754], ["Si", 0.9459, 0.8049, 0.1564], ["O", 0.6513, 0.7477, 0.3232], ["Si", 0.5309, 0.5945, 0.7776], ["Si", 0.4908, 0.6804, 0.0177], ["Si", 0.8616, 0.7244, 0.7643], ["Si", 0.1017, 0.1285, 0.3834], ["O", 0.7658, 0.7363, 0.8592], ["O", 0.5891, 0.1414, 0.1931], ["Zn", 0.0952, 0.7409, 0.5448], ["Zn", 0.9232, 0.1542, 0.649], ["O", 0.7468, 0.5244, 0.0112], ["Zn", 0.2959, 0.822, 0.878], ["Si", 0.0501, 0.5538, 0.4483], ["O", 0.1507, 0.6374, 0.4116], ["O", 0.4946, 0.9677, 0.2969], ["O", 0.2513, 0.4755, 0.6722], ["O", 0.3415, 0.0897, 0.6839], ["O", 0.553, 0.341, 0.3629], ["O", 0.9957, 0.5903, 0.9308], ["O", 0.6449, 0.5307, 0.7514], ["Zn", 0.6983, 0.2035, 0.5903], ["Si", 0.7286, 0.4584, 0.1243], ["O", 0.5419, 0.6287, 0.9046], ["Zn", 0.6724, 0.1768, 0.0595], ["Zn", 0.7106, 0.882, 0.8793], ["O", 0.2059, 0.592, 0.1844], ["Zn", 0.6495, 0.2707, 0.2683], ["Zn", 0.3926, 0.4671, 0.615], ["O", 0.4163, 0.588, 0.0784], ["O", 0.8438, 0.1794, 0.5176], ["O", 0.6289, 0.9223, 0.4509], ["O", 0.0097, 0.497, 0.3384], ["O", 0.3494, 0.8701, 0.7345], ["O", 0.2377, 0.4452, 0.9517], ["O", 0.2119, 0.1892, 0.353], ["Si", 0.0933, 0.915, 0.002], ["Zn", 0.1687, 0.3166, 0.9893], ["O", 0.1328, 0.6588, 0.6639], ["O", 0.845, 0.073, 0.3308], ["O", 0.082, 0.0107, 0.3182], ["O", 0.9949, 0.2458, 0.7457], ["Zn", 0.8348, 0.7176, 0.4987], ["O", 0.6536, 0.1318, 0.9175], ["Zn", 0.9387, 0.1308, 0.0253], ["O", 0.2095, 0.9401, 0.6025], ["Zn", 0.1004, 0.7121, 0.8508], ["Zn", 0.2803, 0.661, 0.3012], ["Zn", 0.5035, 0.5849, 0.2044], ["O", 0.0298, 0.8055, 0.0541], ["Zn", 0.2553, 0.5748, 0.04], ["Zn", 0.9667, 0.9514, 0.8166], ["O", 0.3699, 0.9817, 0.9397], ["Si", 0.1345, 0.524, 0.6533], ["O", 0.7157, 0.9379, 0.2465], ["O", 0.8236, 0.844, 0.4022], ["O", 0.4413, 0.6649, 0.3275], ["O", 0.2791, 0.8211, 0.2931], ["O", 0.9627, 0.6387, 0.5011], ["O", 0.3772, 0.0915, 0.1718], ["O", 0.6547, 0.3561, 0.5516], ["Zn", 0.6733, 0.51, 0.5992], ["O", 0.9125, 0.9329, 0.1802], ["Si", 0.4726, 0.9196, 0.9814], ["Zn", 0.4296, 0.1793, 0.6042], ["Si", 0.5443, 0.3745, 0.4849], ["Zn", 0.0784, 0.6298, 0.2537], ["O", 0.8536, 0.4723, 0.1636], ["O", 0.0058, 0.0029, 0.9621], ["O", 0.0085, 0.0141, 0.6802], ["Si", 0.7594, 0.1203, 0.8421], ["Zn", 0.191, 0.9233, 0.2364], ["O", 0.0263, 0.2601, 0.9641], ["Si", 0.8169, 0.0188, 0.2156], ["O", 0.8057, 0.288, 0.3341], ["O", 0.2432, 0.6646, 0.8943], ["Si", 0.9605, 0.5144, 0.8299], ["O", 0.0881, 0.4732, 0.5422], ["O", 0.4288, 0.9433, 0.5494], ["O", 0.9702, 0.7873, 0.7959], ["Si", 0.704, 0.866, 0.3573], ["Zn", 0.2915, 0.075, 0.0354], ["O", 0.0406, 0.8802, 0.5096], ["Si", 0.3299, 0.9637, 0.6444], ["O", 0.5707, 0.1109, 0.5579], ["O", 0.4415, 0.3221, 0.555], ["Zn", 0.5683, 0.6386, 0.4189], ["O", 0.8125, 0.1079, 0.121], ["O", 0.1739, 0.9636, 0.0891], ["Zn", 0.2668, 0.1981, 0.2163], ["O", 0.0073, 0.7697, 0.2626], ["Zn", 0.9738, 0.8975, 0.3714], ["O", 0.0631, 0.4797, 0.7565], ["Zn", 0.7019, 0.6974, 0.1806], ["O", 0.8768, 0.5873, 0.7621], ["Zn", 0.6624, 0.7634, 0.6299], ["O", 0.6072, 0.9146, 0.6524], ["O", 0.563, 0.8986, 0.8862], ["Zn", 0.8973, 0.4075, 0.2916], ["Si", 0.9509, 0.278, 0.8617], ["O", 0.5155, 0.5087, 0.5084], ["O", 0.0915, 0.0974, 0.5107], ["O", 0.8513, 0.1951, 0.9045], ["Zn", 0.7134, 0.5805, 0.8804], ["O", 0.7645, 0.161, 0.7196], ["O", 0.1495, 0.8703, 0.8915], ["O", 0.8993, 0.403, 0.8691], ["O", 0.651, 0.534, 0.206], ["O", 0.5332, 0.7064, 0.7081], ["Zn", 0.8959, 0.5832, 0.0491]]}, "run_times": ["r²SCAN and HSE06 on the channel's crystal in our DFT code (4 atoms): 11 s on 16 vCPUs (Intel Xeon).", "melt, quench and vibrations of the glass with PET-MAD, 6 runs (127 atoms): 2,845 to 3,026 s each on 4 vCPUs (AMD EPYC).", "r²SCAN relaxation of the glass in our DFT code, 6 runs (127 atoms): 466 to 552 s each on 16 vCPUs (AMD EPYC, Intel Xeon).", "levels of the glass in our DFT code, once with HSE06 and twice with dielectric-dependent PBE0, 6 runs (127 atoms): 373 to 699 s each on 16 vCPUs (AMD EPYC).", "melt and quench of the insulator on the channel with PET-MAD, 10 runs (309 atoms): 1,038 to 3,419 s each on 16 vCPUs (AMD EPYC, Intel Xeon).", "r²SCAN relaxation of the stack in our DFT code, 10 runs (399 atoms): 291 to 876 s each on 16 vCPUs (AMD EPYC, Intel Xeon)."]}